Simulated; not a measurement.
{"formula": "GaSbF6", "space_group": "C2/m", "property": "phonon spectrum", "method": {"name": "harmonic phonons by finite displacements in r²SCAN", "program": "Our DFT code for the forces and phonopy 4.13 for the interpolation, with our own scripts for the force constants and sums", "known_error": "In our tests of r²SCAN, 11 of 136 crystals with a measured structure had an imaginary mode, and in 7 crystals whose lowest mode was at 20i to 73i cm⁻¹, VASP's lay within 9 cm⁻¹ of it."}, "notes": ["The force constants are from frozen waves at 6 distinct wavevectors, on a superlattice that is at least 10 Å across.", "The LO–TO splitting is from Born charges and ε∞ found by perturbation theory in our DFT code with r²SCAN.", "The zone's boundary is listed only where a wave doubles the cell.", "The dispersion's lines are in the reciprocal axes of the conventional cell, and run from Γ up to the wave that doubles the primitive cell. A point with * is interpolated, which is least sure for the lowest branches, and can make a real mode imaginary. At ζ = 0 the longitudinal modes have their shift for that direction.", "A negative frequency is an imaginary one.", "Wavevectors q are in the reciprocal axes of the conventional cell.", "The values leave out spin–orbit coupling.", "The remaining notes are on the crystal's structure and ground state.", "The gap of a halide in r²SCAN is typically 25 to 35% too narrow, by our tests."], "caution": "Some of these results are doubtful; see the notes after them.", "values": {"has_imaginary_modes": true, "most_imaginary_frequency_cm-1": -96, "most_imaginary_at": "q = (1/2, 1/2, 1/2)", "highest_frequency_cm-1": 595, "optical_frequencies_at_gamma_cm-1": [-45, 108, 128, 128, 143, 150, 152, 156, 172, 235, 258, 269, 272, 276, 278, 385, 391, 395, 401, 405, 592], "frequencies_at_zone_boundary_cm-1": {"q = (1/2, 1/2, 1/2)": [-96, -34, -3, 80, 88, 90, 107, 109, 139, 149, 154, 163, 215, 236, 275, 294, 301, 334, 387, 401, 408, 415, 523, 571], "q = (1, 0, 1/2)": [-94, 40, 50, 91, 105, 134, 135, 145, 146, 185, 191, 198, 217, 235, 239, 265, 266, 282, 284, 316, 475, 480, 559, 588], "q = (0, 0, 1/2)": [-88, -36, 55, 98, 109, 129, 139, 141, 160, 187, 191, 192, 202, 219, 237, 265, 271, 290, 294, 320, 474, 479, 558, 589], "q = (1, 0, 0)": [-88, -43, -20, -17, 84, 100, 103, 104, 140, 146, 150, 172, 224, 237, 257, 300, 305, 339, 392, 405, 407, 418, 507, 578], "q = (1/2, 1/2, 0)": [-80, -47, 35, 94, 112, 127, 135, 146, 161, 178, 185, 202, 208, 225, 242, 269, 270, 288, 290, 308, 474, 482, 563, 591]}, "dispersion_cm-1": {"(ζ, 0, 0)": {"ζ = 0": [-45, 0, 0, 0, 108, 128, 128, 143, 150, 156, 172, 216, 235, 258, 269, 274, 276, 310, 385, 391, 395, 401, 556, 592], "ζ = 1/4*": [-43, 35, 37, 55, 98, 110, 132, 145, 151, 159, 176, 214, 237, 249, 266, 277, 281, 310, 361, 391, 402, 403, 565, 592], "ζ = 1/2*": [-40, 54, 56, 62, 80, 82, 138, 145, 146, 163, 168, 196, 238, 238, 259, 282, 296, 304, 360, 392, 404, 405, 568, 588], "ζ = 3/4*": [-64, -42, 33, 43, 81, 83, 121, 129, 141, 154, 163, 169, 228, 238, 258, 299, 304, 319, 388, 392, 406, 407, 538, 582], "ζ = 1": [-88, -43, -20, -17, 84, 100, 103, 104, 140, 146, 150, 172, 224, 237, 257, 300, 305, 339, 392, 405, 407, 418, 507, 578]}, "(0, ζ, 0)": {"ζ = 0": [-45, 0, 0, 0, 108, 128, 128, 144, 150, 152, 172, 235, 238, 258, 272, 273, 276, 278, 385, 391, 395, 405, 576, 592], "ζ = 1/4*": [-54, 32, 43, 67, 98, 113, 127, 150, 151, 157, 180, 223, 239, 240, 254, 268, 274, 290, 308, 376, 401, 464, 575, 595], "ζ = 1/2*": [-76, 41, 56, 86, 92, 104, 117, 144, 148, 157, 183, 204, 219, 231, 239, 264, 267, 284, 322, 367, 400, 488, 567, 587], "ζ = 3/4*": [-68, -59, 47, 66, 76, 100, 110, 127, 128, 149, 170, 185, 226, 231, 257, 281, 292, 303, 350, 385, 407, 465, 533, 580], "ζ = 1": [-88, -43, -20, -17, 84, 100, 103, 104, 140, 146, 150, 172, 224, 237, 257, 300, 305, 339, 392, 405, 407, 418, 507, 578]}, "(0, 0, ζ)": {"ζ = 0": [-45, 0, 0, 0, 108, 128, 128, 143, 151, 156, 172, 206, 235, 258, 269, 276, 277, 301, 385, 391, 401, 402, 562, 592], "ζ = 1/8*": [-43, 27, 33, 41, 99, 119, 140, 144, 153, 156, 169, 210, 231, 251, 266, 270, 288, 293, 354, 358, 429, 432, 561, 593], "ζ = 1/4*": [-39, 37, 47, 71, 92, 107, 141, 151, 157, 161, 172, 208, 227, 235, 255, 270, 276, 300, 313, 336, 455, 459, 558, 593], "ζ = 3/8*": [-68, -36, 54, 95, 98, 121, 140, 142, 159, 179, 184, 197, 216, 223, 241, 266, 279, 283, 303, 323, 470, 474, 557, 591], "ζ = 1/2": [-88, -36, 55, 98, 109, 129, 139, 141, 160, 187, 191, 192, 202, 219, 237, 265, 271, 290, 294, 320, 474, 479, 558, 589]}}, "density_of_states": {"bin_width_cm-1": 40, "percent_of_modes": [3, 7, 10, 13, 10, 9, 9, 9, 4, 2, 4, 4, 0, 1, 7], "percent_imaginary": 6.3}, "mean_frequency_cm-1": null, "zero_point_energy_meV_per_atom": null, "vibrational_entropy_J_per_K_mol_atoms": null, "isochoric_heat_capacity_J_per_K_mol_atoms": null}, "structure": {"cell": {"a": 9.471, "b": 5.776, "c": 5.498, "beta": 124.74}, "sites": [["Ga", "2a", 0, 0, 0], ["Sb", "2d", 0, 0.5, 0.5], ["F", "4i", 0.2297, 0, 0.1106], ["F", "8j", 0.0583, 0.2316, 0.2865]], "relaxed_in": "r²SCAN", "starting_structure": "a calculated one from the Alexandria database"}, "ground_state": {"method": "r²SCAN", "program": "our DFT code", "energy_above_hull_meV_per_atom": 98, "magnetic_order": "none"}, "notes_on_the_results": {"notes": ["There are imaginary modes at 6 of the 6 wavevectors that were calculated. The lowest calculated mode is 96i cm⁻¹ at q = (1/2, 1/2, 1/2). It has 83% of its kinetic energy on F and 15% on Ga. F moves furthest. So the crystal would distort at 0 K, unless zero-point motion prevents it. Heat can make such a structure stable, which harmonic phonons can't show.", "The optical frequencies at Γ are without the shift of the longitudinal modes, which takes none above the highest.", "The sums over the modes don't count as values, since they need every mode to be real. With every imaginary mode, which is 6.3% of all, taken as a real one of the same size, the sums over the zone give a mean frequency of 235 cm⁻¹, a zero-point energy of 43.7 meV per atom, and at 298 K an entropy of 29.9 and a heat capacity of 21.8 J/(K·mol of atoms). The lowest gap in the spectrum runs from 488 to 507 cm⁻¹."]}, "run_times": {"this_property": ["Our DFT code, r²SCAN single point, 69 runs: from 9 s (8 atoms, 96 k-points) to 26 s (16 atoms, 48 k-points) on 4 vCPUs (Intel Xeon), summing to 23 min.", "Our DFT code, r²SCAN DFPT permittivity and Born charges with their ground state (8 atoms, 72 k-points, further k-points of its own for the field's response): 12 s on 16 vCPUs (Intel Xeon).", "phonopy, phonon spectrum and thermal properties from given force constants (8 atoms): 3 s on 4 vCPUs (AMD EPYC).", "phonopy, phonon density of states from given force constants (8 atoms): 3 s on 4 vCPUs (AMD EPYC).", "phonopy, phonon dispersion from given force constants (8 atoms): 2 s on 4 vCPUs (AMD EPYC).", "Together these used 94 vCPU-minutes."]}}